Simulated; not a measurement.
{"what": "The passage of one In atom through monolayer h-BN with a 21.8° tilt boundary of pentagons and heptagons, with N–N bonds.", "series": ["Metals through monolayer h-BN with a 21.8° tilt boundary of pentagons and heptagons, with N–N bonds (the metal changes)", "In through openings in monolayer h-BN (the opening changes)"], "method": "Plane-wave PAW DFT in our DFT code, with a smooth cutoff about 510 eV, Gaussian smearing of 0.01 eV, a dipole correction and a search for lower electronic states at each minimum and top. Structures, and every value that names no other method, are from r²SCAN+rVV10 on Γ alone, at its own lattice constant. The values of HSE06+rVV10, rev-vdW-DF2, RPBE are single points at those structures, and not their own minima or saddles. HSE06's rVV10 has our DFT code's own fitted damping. RPBE has no dispersion. The periodic cell is neutral, with one guest, and the sheet free-standing, with no substrate, metal film or field. Energies are static, with no zero-point or thermal terms, and with collinear spin and no spin–orbit coupling.", "search": "The learned potential PET-MAD-S 1.6 proposed the structures: it dropped the atom on up to ten spots of each face (or of one, where they're alike) and put it at 16 random places in the sheet, all within 2.3 Å of the defect's middle, and relaxed 14 ways through, of which 3 had their minima relaxed in DFT. The minima and tops given here were then relaxed in r²SCAN+rVV10, with every atom free and the cell fixed, the tops by a climbing elastic band. The atom was also dropped into the widest channel in r²SCAN+rVV10 itself. The path is the lowest over all those hops, which may be joined through copies by symmetry. Hops that looked far lower than the highest weren't climbed. No path was tried on which the atom stays behind in place of one of the sheet's, so a lower route may exist.", "lab_check": "The barriers are unchecked, as we found no measured one for a metal's passage through a known opening. Against related measurements, mostly on supported sheets or bulk crystals, r²SCAN+rVV10 missed two of our marks. Taking a top under the free atom's energy plus 0.3 eV as passable, it gave 4 of 5 reported outcomes (3 of them inferred with DFT's help), but not the only one that was blocked, Au at bilayer silica. For K on graphene it gave a binding 46% (0.46 eV) stronger, and a height just over 7% lower, than those on graphite, against marks of 25% and 7%. It met our marks on 6 bond lengths in graphene's holes (1.2% off on average; 4 are EXAFS fits of N-doped carbon powders) and on adatoms' sites and magnetism (5 of 6 right, but not Co's site).", "known_errors": "The search can miss a lower path or minimum. A second one, with other random starts and twice the effort, moved 5 of 58 random cases' barriers by over 0.1 eV: one down by 0.4 eV (53%), and four up by 8 to 14%. Another learned potential led DFT to a barrier over 0.1 eV lower in 2 of 27 (by 4 to 5%), and to such a deeper minimum in 1 of 28 (by 7% of its binding). Cells about twice as large moved 10 barriers by 0.05 eV on average (1.5% of their mean, but 45% of the smallest), and their binding energies by up to 7%, though the cases that depend most on the k-mesh weren't among them. In 4 cases VASP, on the same structures, differed by up to 0.02 eV in the barrier (at most 8%) and up to 0.13 eV in the binding energy (29% of that one).", "definitions": "A minimum counts if the guest has pulled none of the sheet's atoms from its place and lies within 3.1 Å of the defect's axis, or else only where no other was found. A landing is the lowest such one that an atom dropped from that side relaxed into, which can lie within the sheet, or at which the proposed paths stopped at over 0.5 Å from the middle on that side, if the way from there has the same top. A barrier is the path's top over that landing, so it leaves out the energy to get away again afterwards. The binding energy is the free atom's and the empty sheet's, less that of the deepest minimum that counts, which needn't lie on the path. A height is over the sheet's middle plane, as that lies about the atom. The solid metal is tetragonal In.", "empty_sheet": {"cell": "B48N48", "unstrained_lattice_constant_A": 2.499, "faces_are_alike": false, "widest_straight_channel_radius_to_the_nuclei_A": 1.58, "buckling_A": 2.12, "cell_moment_muB": {"r²SCAN+rVV10": 0.0, "HSE06+rVV10": 0.0, "rev-vdW-DF2": 0.0, "RPBE": 0.0}, "highest_filled_and_lowest_empty_level_from_the_upper_vacuum_eV": {"r²SCAN+rVV10": [-5.38, -2.06], "HSE06+rVV10": [-5.95, -1.81]}, "about": "The cell holds two opposed boundaries, 9.7 Å apart, and its sides were relaxed before the guest came. The second has the other element's like bonds, and the levels can be its."}, "free_atom_moment_muB": {"r²SCAN+rVV10": 1.0, "HSE06+rVV10": 1.0, "rev-vdW-DF2": 1.0, "RPBE": 1.0}, "outcome": "On the way from below the atom meets a trap, out of which it has to climb about 4.1 eV in r²SCAN+rVV10, more than the barrier from that side.", "energies": {"barrier_from_above_eV": {"r²SCAN+rVV10": 4.08, "HSE06+rVV10": 4.06, "rev-vdW-DF2": 4.42, "RPBE": 4.46}, "barrier_from_below_eV": {"r²SCAN+rVV10": 3.82, "HSE06+rVV10": 4.14, "rev-vdW-DF2": 4.22, "RPBE": 4.1}, "binding_energy_eV": {"r²SCAN+rVV10": 0.69, "HSE06+rVV10": 0.31, "rev-vdW-DF2": 0.57, "RPBE": 0.3}, "top_over_the_free_atom_eV": {"r²SCAN+rVV10": 3.39, "HSE06+rVV10": 3.75, "rev-vdW-DF2": 3.84, "RPBE": 4.16}, "deepest_minimum_over_the_solid_metal_eV": {"r²SCAN+rVV10": 1.95}, "top_over_the_solid_metal_eV": {"r²SCAN+rVV10": 6.04}, "deepest_minimum_over_an_adatom_on_the_perfect_sheet_eV": {"r²SCAN+rVV10": -0.37, "HSE06+rVV10": -0.01, "rev-vdW-DF2": -0.28, "RPBE": -0.4}, "top_over_an_adatom_on_the_perfect_sheet_eV": {"r²SCAN+rVV10": 3.71, "HSE06+rVV10": 4.05, "rev-vdW-DF2": 4.13, "RPBE": 4.05}}, "agreement": {"barrier_from_above": "The 4 functionals span 0.40 eV (10% of r²SCAN+rVV10's value), and agree on the sign.", "binding_energy": "The 4 functionals span 0.39 eV (57% of r²SCAN+rVV10's value), and agree on the sign.", "top_over_the_free_atom": "The 4 functionals span 0.77 eV (23% of r²SCAN+rVV10's value), and agree on the sign."}, "rates": {"about": "log₁₀ of the passages a second of an atom at the upper landing, by Arrhenius's law with an assumed, and not calculated, attempt frequency of 10¹³ per second. It leaves out getting away on the far side, and the atom's leaving by easier ways.", "at_100_C": {"r²SCAN+rVV10": -42.1, "HSE06+rVV10": -41.8, "rev-vdW-DF2": -46.7, "RPBE": -47.2, "spread_in_decades": 5.4}, "at_400_C": {"r²SCAN+rVV10": -17.5, "HSE06+rVV10": -17.4, "rev-vdW-DF2": -20.1, "RPBE": -20.4, "spread_in_decades": 3.0}}, "landing_from_above": {"height_A": 2.49, "nearest_neighbours_A": {"N": [2.29, 2.29]}, "guest_hirshfeld_moment_muB": 0.01, "guest_bader_charge_e": 0.69, "sheet_bonds_opened": ["N–N from 1.43 to 2.21 Å"], "largest_move_of_a_sheet_atom_A": 2.58, "cell_moment_muB": {"r²SCAN+rVV10": 1.0, "HSE06+rVV10": 1.0, "rev-vdW-DF2": 1.0, "RPBE": 1.0}, "highest_filled_and_lowest_empty_level_from_the_upper_vacuum_eV": {"r²SCAN+rVV10": [-5.1, -3.3], "HSE06+rVV10": [-5.8, -2.97]}}, "landing_from_below": {"height_A": -2.88, "nearest_neighbours_A": {"N": [2.85, 2.85]}, "guest_hirshfeld_moment_muB": 0.78, "guest_bader_charge_e": 0.07, "largest_move_of_a_sheet_atom_A": 0.09, "cell_moment_muB": {"r²SCAN+rVV10": 1.0, "HSE06+rVV10": 1.0, "rev-vdW-DF2": 1.0, "RPBE": 1.0}, "highest_filled_and_lowest_empty_level_from_the_upper_vacuum_eV": {"r²SCAN+rVV10": [-2.66, -2.05], "HSE06+rVV10": [-2.83, -1.81]}}, "top_of_the_path": {"height_A": 0.11, "nearest_neighbours_A": {"N": [1.97, 1.99, 2.16], "B": [2.39]}, "guest_hirshfeld_moment_muB": 0.04, "guest_bader_charge_e": 1.63, "sheet_bonds_opened": ["N–N from 1.43 to 3.19 Å", "B–N from 1.45 to 3.58 Å"], "largest_move_of_a_sheet_atom_A": 2.47, "cell_moment_muB": {"r²SCAN+rVV10": 1.0, "HSE06+rVV10": 1.0, "rev-vdW-DF2": 1.0, "RPBE": 1.0}, "highest_filled_and_lowest_empty_level_from_the_upper_vacuum_eV": {"r²SCAN+rVV10": [-4.8, -2.32], "HSE06+rVV10": [-5.25, -2.23]}, "energy_of_bending_the_sheet_alone_eV": 9.75}, "path": {"about": "From above to below, in r²SCAN+rVV10. Energies count from the landing from above, and the images' include the smearing's entropy.", "steps": [{"minimum_eV": 0.0, "height_A": 2.49, "nearest_neighbours_A": {"N": [2.29, 2.29]}}, {"hop": "not climbed, as it looked far lower than the highest"}, {"minimum_eV": 0.24, "height_A": 2.8, "nearest_neighbours_A": {"N": [2.89, 2.9]}}, {"hop": "climbed", "top_eV": 4.08, "images_height_A": [2.8, 2.69, 2.28, 1.73, 0.11, -1.42, -2.39, -2.49, -2.88], "images_eV": [0.24, 1.25, 1.0, 2.9, 4.08, 3.34, 0.18, 0.0, 0.26], "images_cell_moment_muB": [1.0, 1.0, 1.0, 1.0, 1.0, 1.0, 1.0, 1.0, 1.0], "its_dips_relaxed": [{"minimum_eV": 0.75, "height_A": 2.42, "nearest_neighbours_A": {"N": [2.22]}}, {"minimum_eV": 0.0, "height_A": -2.49, "nearest_neighbours_A": {"N": [2.29, 2.29]}}]}, {"minimum_eV": 0.26, "height_A": -2.88, "nearest_neighbours_A": {"N": [2.85, 2.85]}}], "crosses_this_far_from_the_axis_A": 1.3, "higher_paths_tops_eV": [4.18, 4.37]}, "structures": {"about": "Cartesian positions in Å, from r²SCAN+rVV10, of the guest and of 24 of the sheet's atoms about its way.", "cell": [[13.253, 0.0, 0.0], [0.0, 19.338, 0.0], [0.0, 0.0, 14.0]], "empty": ["N -3.33 2.40 -0.68", "B -2.83 1.11 -0.91", "N -1.46 0.71 -0.86", "N 0.97 1.36 -0.62", "B -0.44 1.68 -0.63", "N -0.94 3.06 -0.43", "B -2.35 3.40 -0.40", "B 1.88 2.52 -0.53", "B 3.79 -1.11 -0.91", "B -2.35 -3.40 -0.40", "N -0.94 -3.06 -0.43", "N 2.93 0.00 -1.04", "B 3.79 1.11 -0.91", "B -0.01 -4.13 -0.19", "N -1.46 -0.71 -0.86", "B -0.44 -1.68 -0.63", "N 0.97 -1.36 -0.62", "B 1.54 0.00 -0.78", "N 1.41 -3.86 -0.24", "B 1.88 -2.52 -0.53", "N 3.30 -2.40 -0.68", "N -3.33 -2.40 -0.68", "B -2.83 -1.11 -0.91", "N -3.70 0.00 -1.04"], "landing_from_above": ["In -0.78 -0.03 3.57", "N -3.32 2.37 0.71", "B -2.82 1.16 1.28", "N -1.45 1.10 1.69", "N 0.93 1.39 0.84", "B -0.47 1.82 0.97", "N -0.94 3.11 0.45", "B -2.36 3.40 0.39", "B 1.86 2.53 0.62", "B 3.78 -1.11 0.93", "B -2.36 -3.39 0.34", "N -0.94 -3.10 0.40", "N 2.92 0.00 1.09", "B 3.78 1.10 0.95", "B 0.00 -4.14 0.10", "N -1.45 -1.12 1.67", "B -0.47 -1.83 0.93", "N 0.93 -1.39 0.82", "B 1.49 0.00 0.95", "N 1.40 -3.85 0.21", "B 1.86 -2.53 0.58", "N 3.29 -2.40 0.69", "N -3.32 -2.37 0.66", "B -2.82 -1.17 1.26", "N -3.66 -0.01 1.32"], "landing_from_below": ["In -1.07 -0.01 -3.68", "N -3.33 2.40 -0.70", "B -2.84 1.11 -0.95", "N -1.46 0.72 -0.95", "N 0.97 1.36 -0.61", "B -0.44 1.69 -0.66", "N -0.94 3.06 -0.45", "B -2.35 3.40 -0.42", "B 1.88 2.52 -0.51", "B 3.79 -1.11 -0.89", "B -2.35 -3.40 -0.41", "N -0.94 -3.06 -0.44", "N 2.93 0.00 -1.02", "B 3.79 1.11 -0.90", "B -0.01 -4.13 -0.18", "N -1.46 -0.72 -0.94", "B -0.44 -1.69 -0.65", "N 0.97 -1.36 -0.60", "B 1.53 0.00 -0.78", "N 1.41 -3.85 -0.23", "B 1.88 -2.52 -0.50", "N 3.30 -2.39 -0.65", "N -3.33 -2.39 -0.68", "B -2.84 -1.11 -0.94", "N -3.70 0.00 -1.02"], "top_of_the_path": ["In -0.73 -1.04 -1.14", "N -3.27 2.34 -0.52", "B -2.77 1.05 -0.92", "N -1.39 0.80 -0.75", "N 1.03 1.42 -0.45", "B -0.40 1.76 -0.44", "N -0.88 3.11 -0.20", "B -2.31 3.38 -0.20", "B 1.94 2.57 -0.34", "B 3.84 -1.05 -0.92", "B -2.50 -3.54 -0.77", "N -1.13 -3.42 -1.32", "N 3.02 0.09 -1.02", "B 3.88 1.18 -0.81", "B -0.06 -4.26 -0.71", "N -2.05 -1.59 -2.76", "B -1.31 -2.78 -2.67", "N 1.14 -1.26 -0.53", "B 1.67 0.09 -0.66", "N 1.35 -3.86 -0.61", "B 1.89 -2.49 -0.68", "N 3.33 -2.36 -0.77", "N -3.45 -2.47 -0.98", "B -3.10 -1.32 -1.78", "N -3.66 -0.03 -1.35"]}, "run_times": ["relaxation with r²SCAN+rVV10 in our DFT code (2 atoms): 4 s on 8 vCPUs (AMD EPYC).", "starting structures, relaxed by the learned potential PET-MAD-S 1.6 (96 atoms): 104 s on 4 vCPUs (AMD EPYC).", "relaxation with r²SCAN+rVV10 in our DFT code (96 atoms): 42 s on 16 vCPUs (AMD EPYC).", "r²SCAN+rVV10 relaxations in our DFT code, with searches for lower electronic states, 15 runs (96 to 97 atoms): 32 to 377 s each on 16 vCPUs (AMD EPYC, AMD EPYC 9755, Intel Xeon).", "a search for resting places and paths, by the learned potential PET-MAD-S 1.6 (97 atoms): 1,352 s on 8 vCPUs (AMD EPYC).", "r²SCAN+rVV10 climbing elastic band in our DFT code, with a search for lower electronic states at its top, 3 runs (97 atoms): 1,297 to 3,714 s each on 16 vCPUs (AMD EPYC, Intel Xeon).", "single points in our DFT code, with searches for lower electronic states, by r²SCAN+rVV10, rev-vdW-DF2, RPBE, 5 runs (1 to 97 atoms): 68 to 421 s each on 16 vCPUs (AMD EPYC, Intel Xeon).", "HSE06+rVV10 single point in our DFT code, started from r²SCAN+rVV10's, with searches for lower electronic states, 3 runs (97 atoms): 312 to 400 s each on 16 vCPUs (AMD EPYC).", "single points in our DFT code, with searches for lower electronic states, by r²SCAN+rVV10 (96 atoms): 397 s on 16 vCPUs (Intel Xeon).", "HSE06+rVV10 single point in our DFT code, started from r²SCAN+rVV10's, with searches for lower electronic states, 2 runs (1 to 96 atoms): 18 to 37 s each on one H200.", "r²SCAN+rVV10 relaxation of the solid metal in our DFT code (1 atoms): 18 s on 8 vCPUs (AMD EPYC)."]}